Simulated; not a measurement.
{"formula": "NaCu4Sb2", "space_group": "R-3m", "property": "phonon-limited electrical resistivity", "method": {"name": "An attempt at harmonic phonons and their coupling to the electrons by linear response in PBEsol, with spin–orbit coupling", "program": "dft", "known_error": "In our tests on 16 heavy metals it gave 0.6 to 1.3 times the measured resistivities, and typically 0.85 times."}, "notes": ["The second relaxation has no spin–orbit coupling.", "It's in PBEsol since we don't run r²SCAN's linear response with spin–orbit coupling."], "values": {"resistivity_300K_microohm_cm": null}, "structure": {"cell": {"a": 4.239, "c": 25.432}, "sites": [["Na", "3a", 0, 0, 0], ["Cu", "6c", 0, 0, 0.1431], ["Cu", "6c", 0, 0, 0.4505], ["Sb", "6c", 0, 0, 0.2481]], "relaxed_in": "r²SCAN", "starting_structure": "a calculated one from the Materials Project"}, "ground_state": {"method": "r²SCAN", "program": "dft", "energy_above_hull_meV_per_atom": 10, "magnetic_order": "none"}, "notes_on_the_results": {"notes": ["No value is given. In PBEsol it has an imaginary harmonic phonon, of 5.6i meV at q = (0.25, 0.25, 0) in the reciprocal axes of the cell that is given. The crystal may distort, or be held by its atoms' own motion, or the functional may be wrong. In that phonon, Cu has 88% of the atoms' mean square displacement. That displacement is 78% along c and 22% in the plane of a and b. Of the mean square motion between Cu and its nearest neighbours (Cu and Sb), 1% is along the bonds and the rest across them. For the linear response, the crystal was first relaxed again in PBEsol, where its volume is 1.9% smaller."]}, "run_times": {"this_property": ["PBEsol single point, 2 runs (7 atoms): 6 s (81 k-points) and 16 s (722 k-points) on 4 vCPUs (Intel Xeon).", "PBEsol relaxation (7 atoms, 338 k-points, 5 steps): 17 s on 4 vCPUs (Intel Xeon).", "PBEsol+SOC DFPT electron–phonon coupling with its ground state, Boltzmann resistivity and Eliashberg equations, stopped early after an imaginary phonon (7 atoms, 432 k-points, 16-point q-mesh): 7.1 min on 60 vCPUs (Intel Xeon).", "Together these used 7.1 vCPU-hours."]}}